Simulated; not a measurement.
{"formula": "Rh3PtSn", "space_group": "P-1", "property": "plasma frequency and Fermi velocity", "method": {"name": "r²SCAN", "program": "The DFT code and BoltzTraP2 26.3.1", "known_error": "In our tests on 28 metals, its plasma frequencies missed the measured ones by 13% in the median and were mostly too high, most of all in the magnets Fe and FeSn, at 1.7 and 2.6 times the measured."}, "notes": ["BoltzTraP2 interpolated the bands from 5482 irreducible k-points. The sums over the Fermi surface are at 300 K, without spin–orbit coupling. The plasma frequency is Drude's, unscreened. All electrons are taken to have one mean free path λ, which isn't calculated. Correlations that make electrons heavier are left out.", "These are the figures of the magnetic order that is given, and can change much with that order.", "The remaining notes are on the crystal's structure and ground state.", "The magnetic orders were compared without spin–orbit coupling, which is strong on Rh, and can change which is lowest.", "r²SCAN can give a metal moments that are too large, or that the real one lacks, and can choose the wrong order."], "values": {"plasma_frequency_eV": 3.35, "rms_fermi_velocity_1e5_m_per_s": 2.64, "resistivity_times_mean_free_path_1e-16_ohm_m2": 12.7, "lowest_plasma_frequency_eV": 3.0, "highest_plasma_frequency_eV": 3.67, "resistivity_times_mean_free_path_along_best_axis_1e-16_ohm_m2": 11.2, "resistivity_times_mean_free_path_along_worst_axis_1e-16_ohm_m2": 15.3, "spin_polarisation_of_current_percent": 10}, "structure": {"cell": {"a": 4.724, "b": 5.513, "c": 6.354, "alpha": 76.38, "beta": 74.41, "gamma": 75.93}, "sites": [["Rh", "1a", 0, 0, 0], ["Rh", "1c", 0, 0.5, 0], ["Rh", "2i", 0.2016, 0.2922, 0.601], ["Rh", "2i", 0.404, 0.1135, 0.1958], ["Pt", "2i", 0.1895, 0.8053, 0.6158], ["Sn", "2i", 0.3899, 0.6155, 0.2155]], "relaxed_in": "r²SCAN", "starting_structure": "a calculated one from the Alexandria database"}, "ground_state": {"method": "r²SCAN", "program": "dft", "energy_above_hull_meV_per_atom": 56, "magnetic_order": "ferromagnetic"}, "notes_on_the_results": {"notes": ["The plasma frequency is 3.67 eV at 19° from b, 3.35 at 23° from the normal to the bc plane and 3.00 at 15° from [1−11], with a root mean square of 3.35.", "The resistivity times λ is 11.2 × 10⁻¹⁶ Ω m² at 8° from [110], 12.4 at 29° from the normal to the bc plane and 15.3 at 18° from [1−11], with a harmonic mean of 12.7.", "The mean plasma frequency is 2.49 eV for the majority spin and 2.24 eV for the minority spin, which add in squares. In these sums the two spins have 0.46 and 0.48 states per eV and atom, with root-mean-square velocities of 2.80 and 2.48 × 10⁵ m/s. With one relaxation time, the current's spin polarisation is 10%, in favour of the majority spin."]}, "run_times": {"this_property": ["r²SCAN single point with band energies, 20 runs (10 atoms, 616 k-points, spin-polarised): from 36 s (bands at 548 k-points) to 1.9 min (bands at 481 k-points) on 16 vCPUs, summing to 22 min.", "BoltzTraP2, band interpolation and Boltzmann transport, 3 runs (10 atoms, 18 bands): from 4 s (244 irreducible k-points) to 16 s (1,924 irreducible k-points) on 4 vCPUs (Intel Xeon), summing to 26 s.", "BoltzTraP2, band interpolation and Boltzmann transport (10 atoms, 18 bands, 5,482 irreducible k-points): 68 s on 32 vCPUs (Intel Xeon).", "Together these used 6.4 vCPU-hours."]}}